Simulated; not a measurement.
{"formula": "K2TiPo3", "space_group": "C2/c", "property": "Bader charges", "method": {"name": "r²SCAN+rVV10, with Bader's analysis of the density", "program": "our DFT code", "known_error": "In our tests on over 100 crystals, our DFT code's and VASP's mean charges of an element differed by 0.01 e in the median, and by about 0.3 e at most, in perchlorates, where our DFT code's match a calculation with all the electrons."}, "notes": ["A Bader charge is not an oxidation state: in a salt it's usually smaller, and in an alloy it also counts how the atoms share the space.", "Our own script averages the atoms' charges, and gives any maximum of the density on a bond between two like atoms of a non-metal or metalloid to those atoms.", "The values leave out spin–orbit coupling.", "The remaining notes are on the crystal's structure and ground state.", "Nearly all the compounds of Po from which the hull is built are copies of like elements' compounds, so a missing competing phase is likelier than usual.", "The ground state's two gaps alone don't show whether spin–orbit coupling has inverted the bands.", "Without spin–orbit coupling, the gap in r²SCAN+rVV10 of a compound of Pb, Bi or Po can be far wider than the real one, as it is in PbTe and Bi₂Te₃."], "structure": {"cell": {"a": 12.71, "b": 9.389, "c": 7.713, "beta": 97.28}, "sites": [["K", "8f", 0.1544, 0.179, 0.1791], ["Ti", "4e", 0, 0.586, 0.25], ["Po", "4e", 0, 0.867, 0.25], ["Po", "8f", 0.149, 0.4583, 0.4968]], "relaxed_in": "r²SCAN+rVV10", "starting_structure": "a guess, made by putting other elements into another crystal's structure, with its cell estimated from like compounds, by learned potentials and a fit to DFT's volumes"}, "values": {"mean_charges_e": {"K": 0.79, "Ti": 1.42, "Po": -1.0}, "mean_basin_volumes_Å3": {"K": 23.8, "Ti": 12.9, "Po": 55.9}}, "ground_state": {"method": "r²SCAN+rVV10", "program": "our DFT code", "energy_above_hull_meV_per_atom": 13, "magnetic_order": "none"}, "notes_on_the_results": {"notes": ["The remaining notes are on the crystal's structure and ground state.", "Another structure of this formula, one built by analogy with a form of K₂ZrTe₃, in space group P2_1/c, lies 13 meV per atom below the crystal."]}, "run_times": {"this_property": ["Our DFT code, r²SCAN+rVV10 single point with Bader charges (12 atoms, 80 k-points): 42 s on 16 vCPUs (Intel Xeon)."]}}